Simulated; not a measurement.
{"formula": "IrPd3", "space_group": "I4/mmm", "property": "optical response and colour of a metal", "method": {"name": "r²SCAN", "program": "dft", "known_error": "In our tests on 21 metals, its reflectance near 633 nm missed the measured one by 4 percentage points in the median, but by 19 to 28 in copper, TiN and AuAl₂, and in an earlier test by 38 in VN."}, "notes": ["The spectrum is that of independent particles, without local fields or spin–orbit coupling. The free electrons' damping isn't calculated, but taken as 0.1 eV. The transitions between bands are smeared by 0.1 eV, and their lifetimes, which would smooth peaks and dips, are left out.", "A reflectance is a flat surface's at normal incidence, and the colour is that of its mirror reflection in daylight. They and ε are means over polarisations. The film is free-standing and has that mean ε, and the sunlight is AM1.5G. The sphere is far smaller than the wavelength, and a value for a range is a mean over photon energy.", "The lowest plasmon is taken as the first energy at which ε₁ rises through zero with an ε₂ under 2, or under 5 if that zero is sharp."], "caution": "The crystal's structure or ground state is in some doubt; see the notes after the results.", "values": {"unscreened_plasma_energy_of_free_electrons_eV": 5.42, "least_unscreened_plasma_energy_over_polarisations_eV": 3.99, "polarisation_of_plasmon_and_onset": "across c", "lowest_plasmon_eV": null, "interband_onset_eV": null, "reflectance_percent": {"450 nm": 74, "550 nm": 77, "633 nm": 78, "650 nm": 78}, "permittivity_at_633_nm": {"ε1": -26, "ε2": 28}, "interband_ε2": {"0.5 eV": 119, "0.75 eV": 153, "1 eV": 104, "1.25 eV": 60, "1.5 eV": 40, "2 eV": 27, "3 eV": 12, "5 eV": 4.2}, "plasmonic_quality_−ε1/ε2_at_633_nm": 0.93, "colour_CIELAB": {"L*": 90, "a*": 0, "b*": 3, "C*": 3}, "sunlight_absorbed_by_an_opaque_piece_percent": 21, "daylight_through_a_10_nm_film_percent": 14, "width_of_hyperbolic_range_eV": 0.0, "absorption_of_a_small_sphere_in_water_um2_per_um3": {"400 to 700 nm": 9.4, "700 to 1350 nm": 1.8}, "mean_interband_ε2_from_800_to_2500_nm": 95}, "structure": {"cell": {"a": 3.906, "c": 7.675}, "sites": [["Ir", "2a", 0, 0, 0], ["Pd", "2b", 0, 0, 0.5], ["Pd", "4d", 0, 0.5, 0.25]], "relaxed_in": "r²SCAN", "starting_structure": "a calculated one from the Materials Project"}, "ground_state": {"method": "r²SCAN", "program": "dft", "energy_above_hull_meV_per_atom": 153, "magnetic_order": "none"}, "notes_on_the_results": {"notes": ["The free electrons' plasma energy is 5.42 eV (6.0 across c and 4.0 along c). The plasmon is given for light polarised across c, where the crystal conducts best. That polarisation's ε₁ first rises through zero at 7.89 eV, but with an ε₂ of 2.0 that is too damped to count as a plasmon. With such a loss a zero counts only if its width is under a fifth of its energy, and this one's width is 3.47 eV. That polarisation has no plasmon up to 24 eV. By axis, the lowest plasmons are: none under 8 eV (a zero at 7.89 eV is too damped) across c and 7.83 eV (a zero at 0.42 eV is too damped) along c.", "For light polarised across c, the ε₂ of the transitions between bands is already over 1 at 0.3 eV, the lowest energy that is looked at, so no onset is given.", "The absorption of a small sphere of it in water has no strong, clear peak between 0.5 and 5 eV, but rises to 123 μm² per μm³ by 5 eV. The sphere's plasmon needs ε₁ near −3.5 and a small ε₂.", "From 0.43 eV to 0.81 eV, ε₁ is negative for one polarisation and positive for another, and that is the widest of several such stretches. But to count as hyperbolic it has to be larger in size than ε₂ in both, and no such range is 0.05 eV wide. Within that stretch it comes nearest at 0.62 eV, where ε is −75 + 126i across c and 76 + 145i along c.", "The remaining notes are on the crystal's structure and ground state.", "Learned potentials relaxed some other structures of this formula and put them higher, and DFT didn't calculate them, so one may still be lower."]}, "run_times": {"this_property": ["r²SCAN single point with independent-particle optics (4 atoms, 972 k-points, 486-point k-mesh for the optics, 76 bands, k·p interpolation between the k-points): 90 s on 4 vCPUs (Intel Xeon)."]}}